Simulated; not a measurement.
{"formula": "Hf2NbZn3", "space_group": "P4/mmm", "property": "plasma frequency and Fermi velocity", "method": {"name": "r²SCAN", "program": "The DFT code and BoltzTraP2 26.3.1", "known_error": "In our tests on 28 metals, its plasma frequencies missed the measured ones by 13% in the median and were mostly too high, most of all in the magnets Fe and FeSn, at 1.7 and 2.6 times the measured."}, "notes": ["BoltzTraP2 interpolated the bands from 638 irreducible k-points. The sums over the Fermi surface are at 300 K, without spin–orbit coupling. The plasma frequency is Drude's, unscreened. All electrons are taken to have one mean free path λ, which isn't calculated. Correlations that make electrons heavier are left out.", "These are the figures of the magnetic order that is given, and can change much with that order."], "caution": "The crystal's structure or ground state is in some doubt; see the notes after the results.", "structure": {"cell": {"a": 3.351, "c": 9.142}, "sites": [["Hf", "2g", 0, 0, 0.3263], ["Nb", "1a", 0, 0, 0], ["Zn", "1d", 0.5, 0.5, 0.5], ["Zn", "2h", 0.5, 0.5, 0.1571]], "relaxed_in": "r²SCAN", "starting_structure": "a calculated one from the Alexandria database"}, "values": {"plasma_frequency_eV": 1.72, "rms_fermi_velocity_1e5_m_per_s": 2.65, "resistivity_times_mean_free_path_1e-16_ohm_m2": 47.6, "lowest_plasma_frequency_eV": 1.55, "highest_plasma_frequency_eV": 2.03, "resistivity_times_mean_free_path_along_best_axis_1e-16_ohm_m2": 37.3, "resistivity_times_mean_free_path_along_worst_axis_1e-16_ohm_m2": 55.2}, "ground_state": {"method": "r²SCAN", "program": "dft", "energy_above_hull_meV_per_atom": 90, "magnetic_order": "antiferromagnetic"}, "notes_on_the_results": {"notes": ["The plasma frequency is 1.55 eV in the ab plane and 2.03 along c, with a root mean square of 1.72. On their own k-mesh, these sums have 0.28 states per eV and atom at the Fermi level.", "The resistivity times λ is 55.2 × 10⁻¹⁶ Ω m² in the ab plane and 37.3 along c, with a harmonic mean of 47.6.", "The remaining notes are on the crystal's structure and ground state.", "Only some starts reach its moments, and DFT often gives such a metal moments that the real one lacks, so this one's may not be real."]}, "run_times": {"this_property": ["r²SCAN single point with band energies, 7 runs (12 atoms, 512 k-points, spin-polarised): from 19 s (bands at 46 k-points) to 1.8 min (bands at 320 k-points) on 16 vCPUs, summing to 6.9 min.", "BoltzTraP2, band interpolation and Boltzmann transport, 4 runs (12 atoms): from 3 s (14 bands, 46 irreducible k-points) to 9 s (16 bands, 638 irreducible k-points) on 4 vCPUs (AMD EPYC), summing to 22 s.", "Together these used 1.9 vCPU-hours."]}}